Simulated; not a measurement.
{"what": "Modifying a surface, as before an etch: added H, on bare InP(110)", "coverage": "12 H atoms in the cell, which is 8.2 per nm², or 2 for each (1×1) cell of the unreconstructed face", "series": "The coverage changes, through 2, 4, 6, 8, 12, 16, 18 and 24 in the cell.", "method": "Plane-wave PAW DFT in our DFT code, with a smooth cutoff centred on 570 eV, a Γ-centred 3×3 mesh, a dipole correction, and Gaussian smearing of 0.02 eV, extrapolated to zero. Slabs and gases were relaxed in r²SCAN+rVV10. RPBE, rev-vdW-DF2 and HSE06 are single points on the r²SCAN+rVV10 structures and lattice, and of those only rev-vdW-DF2 has dispersion. The cell keeps the untreated lattice, so a modified layer can be strained. Energies have no zero-point, thermal or spin–orbit terms, and none is a barrier. Each slab's energy had a search for lower electronic states, spin-polarised ones included (a lighter one in HSE06). Each gas is the lowest of a few shapes, in each functional's own lowest spin, which needn't be the measured ground state.", "starting_surface": "In₃₀P₃₀, over 147.0 Å². The slab was cut from the bulk crystal, with 5 atomic layers and a bare, relaxed back. The lowest 2 are held.", "search": "Basin hopping with short anneals, on the learned potentials PET-MAD-XS and PET-MAD-S (1.6), which have no spin, tried 14,090 structures, with the added atoms on the surface, in its bonds and beneath it. The lowest structures on like materials, at a neighbouring coverage (after a further search) and with other added elements were also tried here, first on a learned potential. The surface's own atoms could move, but none was added or lost. A structure didn't count if a molecule had come off (but for a hydride that hydrogen bonds hold), if two like added atoms had bonded, if one lay among the held atoms, or if it stood over 6 Å above the starting top. DFT calculated 16 of them and relaxed 2, with PET-MAD-S choosing the optimiser's steps. The lowest in this cell needn't be the real surface's form, nor one that it can reach.", "known_errors": "This kind's check against measurements passed for structures, and missed for energies and levels. In r²SCAN+rVV10, 25 bond lengths of adatoms on metals, Si and Ge were off by a mean 1.3% (0.03 Å), and the commonest site was right in all 30 layers, though for I on Ni(100) the lowest structure was a rebuilt one, and not the measured overlayer. It overbound H, O, Cl and I on metals by a mean 12% of the bond to the free atom (0.41 eV in 14 cases, against a mark of 8%), and by 28% in the four with a halogen. On those 14, rev-vdW-DF2 erred by 12% and RPBE by 5%. They take the lowest calculated coverage, which can be below the measured one. In r²SCAN+rVV10, eight changes of a work function, ionisation energy or electron affinity were off by a mean 38% (0.51 eV, against a mark of 25%), and 11 of 12 measured signs were right. The largest error was 87% (2.6 eV), for O on diamond, where the search found a rebuilt layer that the real surface needn't have. No binding energy was checked on a semiconductor. Against nine measured enthalpies of reactions among main-group gases, the bare electronic energies were off by a mean 2% (0.16 eV) in r²SCAN+rVV10, 8% in RPBE, 5% in rev-vdW-DF2 and 2% in HSE06. Against four of tungsten's fluorides, which also lack spin–orbit coupling, r²SCAN+rVV10 overbound by a mean 7% (0.9 eV). Removal energies haven't been checked against measurements, and aren't etch rates. They can jump by several eV between coverages, with how well the hole heals. Of about 1,600 whose remaining atoms another calculation also reached, a fifth were over 10% lower with the rest in its lowest known form. RPBE's removal energies can be far below the others'. In one test each on Si, TiN and HfO₂, relaxing the slabs in RPBE at its own volume raised them by 1, 5 and 19% (up to 0.65 eV), which closed under a fifth of that difference. A second search, twice as hard and from another seed, ended over 0.05 eV a cell above or below the first in 3 of 78 plain overlayers, and in 33 of 76 rebuilt layers. Those 33 differed by a median 3% of the mean reaction energy (0.04 eV), and four by over 10%. On the same structures and one k-point, VASP differed from our DFT code by a mean 0.7% in both 173 reaction energies (0.01 eV) and 100 removal energies (0.03 eV).", "lowest_structure_in_r²SCAN+rVV10": "The added atoms lie on the surface, and break none of its back bonds.", "reaction_energies_eV (negative is downhill)": [{"reaction": "1/2 H₂(g) → H(surface)", "mean_from_the_starting_surface": {"r²SCAN+rVV10": -0.24, "RPBE": -0.09, "rev-vdW-DF2": -0.17, "HSE06": -0.23}, "methods_on_its_sign": "they agree", "mean_from_8_to_12_in_the_cell": {"r²SCAN+rVV10": -0.29, "RPBE": -0.09, "rev-vdW-DF2": -0.15, "HSE06": -0.28}}, {"reaction": "H(g) → H(surface)", "mean_from_the_starting_surface": {"r²SCAN+rVV10": -2.57, "RPBE": -2.38, "rev-vdW-DF2": -2.6, "HSE06": -2.5}, "methods_on_its_sign": "they agree"}], "taking_off_an_atom": {"about": "The energy to take one atom of the surface into the gas, alone or with ligands from within 5 Å. PET-MAD-S ranked up to 12 unlike atoms that have enough within that reach, mostly with only their own and the nearest others, and DFT relaxed what the easiest of those left behind. That had no further search, so each value is an upper bound on its reaction's energy in this cell. A lone atom was taken from a modified site. Bonds and moves are net changes, since a like atom can drop into the hole. Only these products were tried.", "from_this_surface": [{"leaves_as": "InH(g)", "its_unpaired_electrons_in_r²SCAN+rVV10": 0, "energy_eV": {"r²SCAN+rVV10": 4.13, "RPBE": 2.84, "rev-vdW-DF2": 3.4, "HSE06": 3.78}, "methods_on_the_sign": "they agree", "bonds_cut": {"In–P": 3, "In–H": 1, "P–H": 1}, "net_bonds_gained_by_the_rest": {"P–P": 1, "P–H": 1}, "its_ligands": "It had 1 of its 1 ligand, but by the net change it left 1 of those behind, and took 1 from other atoms.", "atoms_tried": 2, "largest_move_of_the_rest_Å": 2.72}, {"leaves_as": "InH₃(g)", "its_unpaired_electrons_in_r²SCAN+rVV10": 0, "energy_eV": {"r²SCAN+rVV10": 6.04, "RPBE": 5.04, "rev-vdW-DF2": 5.35, "HSE06": 5.79}, "methods_on_the_sign": "they agree", "bonds_cut": {"In–P": 4, "In–H": 2, "P–H": 1}, "net_bonds_gained_by_the_rest": {"P–P": 1}, "its_ligands": "It had none of its 3 ligands, and took 3 from other atoms.", "atoms_tried": 2, "largest_move_of_the_rest_Å": 1.52}, {"leaves_as": "PH₃(g)", "its_unpaired_electrons_in_r²SCAN+rVV10": 0, "energy_eV": {"r²SCAN+rVV10": 1.62, "RPBE": 0.5, "rev-vdW-DF2": 1.06, "HSE06": 1.34}, "methods_on_the_sign": "they agree", "bonds_cut": {"In–P": 3, "In–H": 2}, "net_bonds_gained_by_the_rest": {"In–In": 2}, "its_ligands": "It had 1 of its 3 ligands, and took 2 from other atoms.", "atoms_tried": 2, "largest_move_of_the_rest_Å": 1.32}], "from_the_starting_surface": [{"leaves_as": "In(g)", "its_unpaired_electrons_in_r²SCAN+rVV10": 1, "energy_eV": {"r²SCAN+rVV10": 5.54, "RPBE": 4.17, "rev-vdW-DF2": 4.62, "HSE06": 5.3}, "methods_on_the_sign": "they agree", "bonds_cut": {"In–P": 3}, "net_bonds_gained_by_the_rest": {"P–P": 2, "In–P": -2}, "atoms_tried": 2, "largest_move_of_the_rest_Å": 1.55, "with_the_rest_in_its_lowest_known_form": {"about": "Another calculation reached a lower structure of the remaining atoms, by taking InO off the surface with added O (1 in the cell). Getting there from this one may take several hops, which weren't calculated.", "energy_eV": {"r²SCAN+rVV10": 5.02, "RPBE": 3.9, "rev-vdW-DF2": 4.41, "HSE06": 4.75}}}]}, "the_modified_layer": {"about": "All in r²SCAN+rVV10, as means over each group. For the surface's own atoms, two numbers are the values before and after the modification. Bonds are judged by distance. A back bond joins two of the starting surface's atoms, other than H and terminal groups, and counts as broken once it's 25% longer or another atom has gone into it. ICOHP (more negative for a stronger covalent bond, and not a bond energy) and the bond order ICOBI come from our DFT code's own, still provisional projection, and compare only between bonds of the same elements. Bader's charges are left out where their basins are in doubt. Löwdin's depend on the projection, and show only trends.", "added_atoms": [{"atoms": "6 H, bonded to 1 P", "height_over_those_Å": 1.14, "Bader_charge_e": -0.49, "Löwdin_charge_e": 0.07, "H–P": {"length_Å": 1.416, "ICOHP_eV": -6.44, "ICOBI": 0.96}}, {"atoms": "6 H, bonded to 1 In", "height_over_those_Å": 1.42, "Bader_charge_e": -0.34, "Löwdin_charge_e": -0.12, "H–In": {"length_Å": 1.729, "ICOHP_eV": -5.08, "ICOBI": 0.9}}], "lowest_and_highest_added_atom_over_the_starting_top_Å": [0.8, 1.32], "mean_distance_to_the_nearest_like_added_atom_Å": {"H": 3.35}, "the_surface's_atoms": [{"atoms": "6 In, bonded to 1 H of the added atoms", "rise_Å": 0.55, "Bader_charge_e": [0.87, 1.01], "change_of_Löwdin_charge_e": -0.11, "back_bonds_an_atom": {"before": 3.0, "kept": 3.0}, "kept_back_bonds": {"to": "P", "length_Å": [2.512, 2.563], "ICOHP_eV": [-4.89, -4.25], "ICOBI": [0.911, 0.774]}}, {"atoms": "6 P, bonded to 1 H of the added atoms", "rise_Å": -0.34, "Bader_charge_e": [-0.83, -0.17], "change_of_Löwdin_charge_e": 0.18, "back_bonds_an_atom": {"before": 3.0, "kept": 3.0}, "kept_back_bonds": {"to": "In", "length_Å": [2.528, 2.562], "ICOHP_eV": [-4.8, -4.36], "ICOBI": [0.915, 0.776]}}], "broken_back_bonds_in_the_cell": 0}, "levels_eV": {"about": "The edges are the highest filled and lowest empty levels on the mesh, from the vacuum over the top face. The whole slab's are often states of its untreated back, so the upper half's take only levels with a third or more of their weight above about the starting slab's middle, and can jump by 1 eV or more as a level crosses that share. They are a thin slab's, which may be surface states, and aren't the bulk's ionisation energy or electron affinity.", "edges": {"r²SCAN+rVV10": {"before": {"whole_slab": [-5.41, -4.01], "upper_half": [-5.41, -4.01]}, "after": {"whole_slab": [-5.27, -3.63], "upper_half": [-5.27, -3.59]}}, "HSE06": {"before": {"whole_slab": [-5.6, -3.83], "upper_half": [-5.6, -3.83]}, "after": {"whole_slab": [-5.51, -3.48], "upper_half": [-5.51, -3.46]}}}, "rise_of_the_vacuum_level_over_the_held_atoms'_potential": {"r²SCAN+rVV10": -0.18, "RPBE": -0.1, "rev-vdW-DF2": -0.13, "HSE06": -0.14}}, "other_structures": {"others_that_r²SCAN+rVV10_relaxed_to_within_0.01_to_0.2_eV_a_cell": 0, "some_with_other_sites_or_bonds (which needn't be the next lowest)": [{"r²SCAN+rVV10_energy_above_this_one_eV_a_cell": 0.48, "added_atoms": "6 H bonded to 1 In; 5 H bonded to 1 P; 1 H bonded to 1 P, with at least one of those over 0.6 Å above it. Broken bonds of the surface's own: 0."}]}, "structure": {"about": "Relaxed in r²SCAN+rVV10, in Cartesian Å, and without its 36 deepest atoms.", "cell": [[12.486, 0.0, 0.0], [0.0, 11.772, 0.0], [0.0, 0.0, 28.0]], "added": ["H 8.32 10.67 12.09", "H 4.16 4.79 12.09", "H 12.48 10.67 12.09", "H 8.32 4.79 12.09", "H 4.16 10.67 12.09", "H 12.48 4.78 12.09", "H 10.41 8.09 11.57", "H 2.08 8.09 11.57", "H 6.24 2.20 11.57", "H 6.24 8.09 11.57", "H 2.08 2.21 11.57", "H 10.41 2.21 11.57"], "others": ["In 8.32 11.66 10.67", "In 4.16 5.77 10.67", "In 8.32 5.77 10.67", "In 12.49 11.66 10.67", "In 4.16 11.66 10.67", "In 12.48 5.77 10.67", "P 6.24 7.25 10.43", "P 2.08 7.25 10.43", "P 6.24 1.36 10.43", "P 10.40 7.25 10.43", "P 10.40 1.36 10.43", "P 2.08 1.36 10.43", "P 4.16 4.41 8.50", "P 8.32 10.30 8.50", "P 8.32 4.41 8.50", "P 12.49 10.30 8.50", "P 4.16 10.30 8.50", "P 12.49 4.41 8.50", "In 6.24 2.94 8.42", "In 2.08 2.95 8.42", "In 6.24 8.83 8.42", "In 10.40 8.83 8.42", "In 10.40 2.95 8.42", "In 2.08 8.83 8.42"]}, "beyond_DFT": {"method": "The RPA is exact exchange and the random-phase approximation's correlation on PBEsol's orbitals, in our DFT code, as single points without spin on the r²SCAN+rVV10 structures, and rSE adds renormalised single excitations. The slabs have one shifted k-point, or 2×2 where that needed a large correction, and 10 Å or more of vacuum, and the response a cutoff of 200 eV, with our DFT code's own corrections for the mesh and that cutoff. A 2×2 mesh moved three such energies by at most 2%, and six with large corrections by 1 to 22% (about 0.02 eV at most). 400 eV moved three on Si(100) by about 1%. These values haven't been checked against measurements.", "k_mesh": "1×1", "reaction": "1/2 H₂(g) → H(surface)", "mean_from_the_starting_surface_eV": {"RPA": -0.15, "RPA+rSE": -0.17}}, "run_times": ["r²SCAN+rVV10 relaxation of the starting surface in our DFT code, with other functionals' single points (60 atoms): 1,436 s on 16 vCPUs (AMD EPYC 9755).", "r²SCAN+rVV10 relaxations of a gas in our DFT code, with other functionals' single points, 6 runs (1 to 4 atoms): 29 to 690 s each on 8 vCPUs (AMD EPYC, Intel Xeon).", "relaxations with the treatment undone, on the learned potential PET-MAD-S (1.6): 39 s on 16 vCPUs (Intel Xeon).", "r²SCAN+rVV10 relaxations of the surfaces that products leave behind, in our DFT code, with other functionals' single points (59 atoms): 3,367 s on 16 vCPUs (AMD EPYC).", "HSE06 single points in our DFT code, from r²SCAN+rVV10's states (59 atoms): 3,872 s on 32 vCPUs (AMD EPYC 9755).", "basin hopping on the learned potentials PET-MAD-XS and PET-MAD-S (1.6), 3 runs (72 atoms): 1,635 to 2,254 s each on 16 vCPUs (AMD EPYC).", "r²SCAN+rVV10 relaxations of a coverage's candidates in our DFT code, with other functionals' single points (72 atoms): 4,455 s on 16 vCPUs (Intel Xeon).", "relaxations with a learned potential, and not DFT, 3 runs (72 atoms): 1 to 3 s each on one shared H100.", "r²SCAN+rVV10 relaxations of the surfaces that products leave behind, in our DFT code, with other functionals' single points, 2 runs (68 to 70 atoms): 841 to 2,887 s each on 32 vCPUs (AMD EPYC 9755, Intel Xeon).", "HSE06 single points in our DFT code, from r²SCAN+rVV10's states, 2 runs (70 to 72 atoms): 50 to 128 s each on one H100.", "the RPA on PBEsol's orbitals, in our DFT code, 3 runs (2 to 72 atoms): 11 to 70 s each on one H100."]}